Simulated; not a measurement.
{"property": "XPS core-level shifts at a defect", "host": "monoclinic HfO₂", "formula": "HfO2", "space_group": "P2_1/c", "defect": "Sc on a site of Hf next to Zr on a site of Hf", "symbol": "Sc_Hf–Zr_Hf(-1)", "charge": -1, "series": ["Core-level shifts of Sc in monoclinic HfO₂", "Core-level shifts of Zr in monoclinic HfO₂", "Core-level shifts of the host's atoms around a guest on a site of Hf next to Zr on a site of Hf in monoclinic HfO₂"], "method": "Every value is calculated by DFT, and not measured, in the plane-wave PAW program VASP 6.6.1. The cell has 144 sites, on a lattice from r²SCAN in our DFT code, with one mean-value k-point, a cutoff of 410 eV and the PAW files Hf_sv_GW, O, Sc_sv and Zr_sv. The start is the lowest state of this charge in an earlier search of many sites, shapes and spins, in r²SCAN and HSE06. Its relaxation is in the meta-GGA r²SCAN, as a closed shell. That state's bonds, charges and core levels are used to choose at most three atoms, within 5.5 Å of the defect. On that structure, r²SCAN, the screened hybrid HSE06 and the GGA PBEsol give each one's binding energy as the difference of two total energies (ΔSCF), without and with a whole core hole. Its electron leaves the cell, the valence electrons relax, and the atoms and the other core electrons are held. The hole has no spin, and there is no spin–orbit coupling. Such an energy holds a constant of the PAW file, so only its shift is given, from a reference in the same supercell. Our own code aligns each cell with the perfect one by its far atoms' core levels, and takes out the potential of a charged defect's images, as Kumagai and Oba's point charges (Phys. Rev. B 89, 195205) in the crystal's calculated static permittivity. Bader charges are from critic2, with the smooth valence density summed in the whole density's basins, so they can differ from all-electron ones. The warm-ups start from neutral atoms' density, which in a charged cell draws a harmless warning from VASP's mixer (BRMIX).", "definitions": "A positive shift is to a higher binding energy. It's that between two peaks of one sample, with one Fermi level, in the limit of few defects. A defect that moves the Fermi level also moves all the peaks together, which isn't counted. A charged defect's own potential is counted, with no screening by free carriers or by a nearby defect of the other sign. The initial-state part is from the Kohn–Sham core level in the ground state, and the screening part is the rest, which is negative where the electrons screen the hole better than at the reference. The final state is the one that an SCF with a closed shell reached, and there are no satellites, widths or intensities. Few atoms lie beside a dilute defect, so a shift doesn't show that its peak could be seen. A small v is a vacancy.", "lab_check": "This method missed its lab check, whose mark was a mean miss of 25%. On 36 shifts of a host's atom with one or two known bonds changed, r²SCAN's mean miss was 0.63 eV, or 56% of the measured shifts' mean size (59% in HSE06 and 52% in PBEsol). Of the 34 that were measured at 0.3 eV or more, it gave 33 the right sign and 1 almost no shift, but it gave the smaller shift of Si–H in silicon the wrong sign. All are lines of O, C, Si, Ge or As, so no metal's line was checked, and none was measured at a lone defect in a bulk crystal. They are of the same bond at a surface, at an interface or in a film, where its strain, screening and charge differ. Our shift was too large in 13 of the 14 where our defect was charged (mostly O–H), and too small in 15 of the 22 where it was neutral. On 6 shifts between two forms of a guest, mostly in heavily doped or implanted samples, r²SCAN's mean miss was 2.55 eV (89%), with every sign right. Most of that miss is from two shifts in SiO₂ between forms of opposite charge, which it made about 2.5 times too large.", "known_error": "In our tests in r²SCAN, a cell about twice as large moved 35 shifts at 16 charged defects by a mean 0.02 eV (1.5% of their mean size) and at most 0.08, and 12 shifts at 6 neutral ones by a mean 0.04 eV (6%) and at most 0.15, at a deep defect in silicon. A cutoff of 600 eV with harder PAW files for the light elements moved 20 shifts by a mean 0.01 eV (0.7%). Like atoms' core levels in the perfect cells differ by up to 0.04 eV, and mostly by under 0.01, so a shift of under 0.1 eV means little. Searching 61 defects again, with three times the random moves, found a lower state at 7 of their 183 stable charges (4%).", "lines": [{"line": "Sc 2p", "atom": "Sc1", "which": "the defect's own Sc", "neighbours_in_r²SCAN": "7 O at 2.06 to 2.32 Å", "Bader_charge_in_r²SCAN_e": 2.11, "against": "the line of Sc_Hf(-1) in the same crystal", "shift_eV": {"r²SCAN": 0.02, "HSE06": 0.02, "PBEsol": 0.02}, "agreement_between_methods": "The three methods agree that it's within 0.1 eV of zero. They span 0.00 eV.", "parts_in_r²SCAN_eV": {"initial_state": 0.02, "screening": 0.0}, "alignment_and_images_included_in_r²SCAN_eV": 0.02, "reference_sites_in_r²SCAN": [{"neighbours": "7 O at 2.06 to 2.32 Å", "Bader_charge_e": 2.11}]}, {"line": "Zr 3d", "atom": "Zr2", "which": "the defect's own Zr", "neighbours_in_r²SCAN": "7 O at 2.02 to 2.28 Å", "Bader_charge_in_r²SCAN_e": 2.65, "against": "the line of Zr_Hf(0) in the same crystal", "shift_eV": {"r²SCAN": -0.26, "HSE06": -0.28, "PBEsol": -0.26}, "agreement_between_methods": "The three methods agree on the sign. They span 0.02 eV, or 8% of their mean size.", "parts_in_r²SCAN_eV": {"initial_state": -0.26, "screening": 0.0}, "alignment_and_images_included_in_r²SCAN_eV": -0.24, "reference_sites_in_r²SCAN": [{"neighbours": "7 O at 2.05 to 2.26 Å", "Bader_charge_e": 2.66}]}, {"line": "O 1s", "atom": "O3", "which": "the O whose bonds the defect changes most, or one of several such, which is on or near a site of its own, 2.0 Å from the nearest part of the defect", "neighbours_in_r²SCAN": "1 Zr at 2.02 Å, 1 Sc at 2.07 Å and 1 Hf at 2.10 Å", "Bader_charge_in_r²SCAN_e": -1.29, "against": "the line of O on the same kind of site in the perfect crystal", "shift_eV": {"r²SCAN": -0.55, "HSE06": -0.57, "PBEsol": -0.53}, "shift_from_the_mean_line_of_all_its_sites_eV": {"r²SCAN": -0.79, "HSE06": -0.83, "PBEsol": -0.76}, "agreement_between_methods": "The three methods agree on the sign. They span 0.04 eV, or 7% of their mean size.", "parts_in_r²SCAN_eV": {"initial_state": -0.44, "screening": -0.11}, "alignment_and_images_included_in_r²SCAN_eV": -0.23, "reference_sites_in_r²SCAN": [{"share": 0.5, "neighbours": "4 Hf at 2.14 to 2.25 Å", "Bader_charge_e": -1.35, "shift_from_the_mean_eV": 0.24}, {"is_this_atom's": true, "share": 0.5, "neighbours": "3 Hf at 2.04 to 2.14 Å", "Bader_charge_e": -1.29, "shift_from_the_mean_eV": -0.24}]}], "structure_in_r²SCAN": {"shape": "One Sc lies on a 7-fold site of Hf, with 7 O at 2.06 to 2.32 Å. One Zr lies on a 7-fold site of Hf, with 7 O at 2.02 to 2.28 Å. Those two atoms are 3.88 Å apart.", "largest_force_eV_per_Å": 0.03, "triplet_above_the_closed_shell_at_this_structure_and_k_point_eV": 4.67, "nearest_and_most_shifted_atoms": {"columns": "atom, x, y and z (Å from the defect's middle), Bader charge (e), and initial-state shift (eV; Hf 4f, O 1s, Sc 2p and Zr 3d) from its own site in the perfect crystal, or for one of the defect's own atoms from its reference", "rows": ["Sc1 1.427 -1.298 -0.226 +2.11 +0.02", "Zr2 -1.427 1.298 0.226 +2.65 -0.26", "O3 0.271 0.242 0.522 -1.29 -0.44", "O4 -0.280 2.841 -0.491 -1.30 -0.15", "O5 -0.309 -2.379 -0.503 -1.29 -0.44", "O6 -0.706 1.973 2.140 -1.30 -0.18", "O7 0.682 -0.615 -2.130 -1.29 -0.40", "O8 -2.121 -0.172 -1.192 -1.36 -0.16", "O9 2.106 -2.774 1.227 -1.35 -0.43", "O10 -3.033 2.434 1.213 -1.36 -0.17", "O11 3.042 -0.151 -1.217 -1.36 -0.45", "O12 -2.553 -0.255 1.437 -1.36 -0.16", "O13 2.549 -2.864 -1.424 -1.35 -0.34", "O14 -2.596 2.359 -1.423 -1.36 -0.16", "O15 2.614 -0.213 1.452 -1.35 -0.44", "Hf16 -1.003 -1.714 -2.368 +2.64 -0.27"]}, "references": {"Sc_Hf(-1)": "One Sc lies on a 7-fold site of Hf, with 7 O at 2.06 to 2.32 Å.", "Zr_Hf(0)": "One Zr lies on a 7-fold site of Hf, with 7 O at 2.05 to 2.26 Å."}, "primitive_cell_Å": ["5.1136 0.0000 -0.0068", "0.0000 5.1816 0.0000", "-0.8647 0.0000 5.2237"], "supercell_matrix": [[-1, 2, -1], [1, 2, 1], [2, -1, -1]], "nearest_image_Å": 12.4}, "run_times": ["r²SCAN relaxation in VASP, with core levels and a triplet's single point, 3 runs (144 atoms): 491 to 982 s each on 16 vCPUs (AMD EPYC, Intel Xeon).", "r²SCAN relaxation of the perfect cell in VASP, with core levels and Bader charges (144 atoms): 341 s on 16 vCPUs (AMD EPYC).", "r²SCAN single point in VASP, and its Bader charges in critic2, 4 runs (144 atoms): 203 to 405 s each on 16 vCPUs (AMD EPYC, Intel Xeon).", "r²SCAN single points without a core hole and with each, in VASP, from a semilocal warm-up, 4 runs (144 atoms): 433 to 1,168 s each on 16 vCPUs (AMD EPYC, Intel Xeon).", "HSE06 single point without a core hole, in VASP, from a semilocal warm-up, 4 runs (144 atoms): 1,096 to 2,156 s each on 16 vCPUs (AMD EPYC, Intel Xeon).", "HSE06 single point with a core hole, in VASP, from a semilocal warm-up, 7 runs (144 atoms): 1,254 to 2,365 s each on 16 vCPUs (AMD EPYC, Intel Xeon).", "PBEsol single points without a core hole and with each, in VASP, from a semilocal warm-up, 4 runs (144 atoms): 373 to 1,617 s each on 16 vCPUs (AMD EPYC).", "PBEsol single point without a core hole, in VASP, from a semilocal warm-up (144 atoms): 222 s on 16 vCPUs (AMD EPYC)."]}